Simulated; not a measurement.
{"formula": "NaLa2InSe4", "space_group": "P2/m", "property": "relaxed structure and formation energy", "method": {"name": "r²SCAN+rVV10", "program": "dft"}, "notes": ["A learned potential took the relaxation's first steps, and DFT finished it. No distortion of lower symmetry was looked for, except any that an order of spins or orbitals brings, so the crystal may be unstable against one.", "The hull is built from a list of measured and predicted phases of these elements, in the same method. Most of those were relaxed by a learned potential and then loosely by DFT, which in a few left the potential's cell as it was.", "A label such as La1 counts that element's sites, in the structure's order.", "The formation energy is relative to bcc Na, double hcp La, fcc In and trigonal Se.", "Our list of phases has no other structure of this formula, so none was compared."], "caution": "Some of these results are doubtful; see the notes after them.", "structure": {"cell": {"a": 7.569, "b": 4.365, "c": 7.691, "beta": 109.26}, "sites": [["Na", "1a", 0, 0, 0], ["La", "1f", 0, 0.5, 0.5], ["La", "1g", 0.5, 0, 0.5], ["In", "1e", 0.5, 0.5, 0], ["Se", "2m", 0.2404, 0, 0.7255], ["Se", "2n", 0.2541, 0.5, 0.2698]], "relaxed_in": "r²SCAN+rVV10", "before_relaxation": {"source": "a calculated one from the Alexandria database", "space_group": "P2/m", "cell": {"a": 7.617, "b": 4.398, "c": 7.802, "beta": 109.15}, "sites": [["Na", "1a", 0, 0, 0], ["La", "1f", 0, 0.5, 0.5], ["La", "1g", 0.5, 0, 0.5], ["In", "1e", 0.5, 0.5, 0], ["Se", "2m", 0.2394, 0, 0.7216], ["Se", "2n", 0.2557, 0.5, 0.274]]}}, "values": {"formation_energy_eV_per_atom": -1.755, "energy_above_hull_meV_per_atom": 77, "cohesive_energy_eV_per_atom": 4.64, "band_gap_eV": 0.9, "gap_is_direct": false, "least_direct_gap_eV": 1.31, "density_g_per_cm3": 5.06, "volume_Å3_per_atom": 29.99, "magnetic_order": "none", "dimensions_of_bonding": 3, "is_polar": false, "nearest_neighbours_Å": {"La–Se": 3.0, "Na–Se": 3.18, "In–Se": 3.21}, "neighbours": {"Na": "6 Se (4 at 3.18 and 2 at 3.21 Å) [NaSe₆ octahedron, angles 86 to 94°]", "La1": "6 Se (4 at 3.00 and 2 at 3.01 Å) [LaSe₆ octahedron, angles 87 to 93°]", "La2": "6 Se (2 at 3.02 and 4 at 3.03 Å) [LaSe₆ octahedron, angles 87 to 93°]", "In": "6 Se (2 at 3.21 and 4 at 3.22 Å) [InSe₆ octahedron, angles 85 to 95°]", "Se1": "3 La (2 at 3.00 and 1 at 3.02 Å), 1 Na at 3.21 Å and 2 In at 3.22 Å", "Se2": "3 La (1 at 3.01 and 2 at 3.03 Å), 2 Na at 3.18 Å and 1 In at 3.21 Å"}, "lowest_mixture_of_other_formulas": [{"formula": "NaLa5Se8", "space_group": "I-4", "share_of_atoms": 0.438, "formation_energy_eV_per_atom": -2.276, "structure_is_from": "OQMD"}, {"formula": "NaLaSe2", "space_group": "R-3m", "share_of_atoms": 0.375, "formation_energy_eV_per_atom": -2.013, "structure_is_from": "the Materials Project"}, {"formula": "InSe", "space_group": "R3m", "share_of_atoms": 0.125, "formation_energy_eV_per_atom": -0.654, "structure_is_from": "the Materials Project"}, {"formula": "In", "share_of_atoms": 0.062}], "energy_above_that_mixture_meV_per_atom": 77}, "notes_on_the_results": {"notes": ["Through its 6 Se, Na shares edges with 2 Na, 6 La and 4 In, and corners with 6 La. Through its 6 Se, La1 shares edges with 4 Na, 6 La and 2 In, and corners with 6 In. Through its 6 Se, La2 shares edges with 2 Na, 6 La and 4 In, and corners with 6 Na. Through its 6 Se, In shares edges with 4 Na, 6 La and 2 In, and corners with 6 La.", "No moments survive from a start with parallel spins.", "The band gap is indirect, from the zone-boundary point k = (0, 0, 0.5) to the zone-boundary point k = (0.5, 0.5, −0.5). The least direct gap lies at the zone-boundary point k = (0, 0, 0.5). Here k is in the reciprocal axes of the conventional cell.", "At its size, the gap in r²SCAN+rVV10 is typically 20 to 40% too narrow, by our tests, and can be under half the real one."], "on_the_method": {"known_error": "On compounds with a large volume per atom in our tests, it missed measured formation enthalpies by 0.06 eV per atom and volumes by 1.7% on average. Its competing phases and elements may have used any of our builds. Put on one zero, their energies agreed within 0.13 meV per atom in nine of ten, but about one magnetic run in fifty ended in another state."}}, "run_times": {"relaxation_and_ground_state": ["The learned potential PET-MAD, first guess at the structure, which DFT may not use (8 atoms): 16 s on 4 vCPUs (Intel Xeon).", "r²SCAN+rVV10 single point, 2 runs (8 atoms): 13 s (36 k-points, spin-polarised) and 24 s (192 k-points) on 4 vCPUs (Intel Xeon).", "r²SCAN+rVV10 relaxation, 2 runs (8 atoms): 7 s (80 k-points, 5 steps) and 7 s (144 k-points, 3 steps) on 16 vCPUs (Intel Xeon).", "r²SCAN+rVV10 single point with band energies (8 atoms, 48 k-points, bands at 109 k-points): 6 s on 16 vCPUs (Intel Xeon).", "r²SCAN+rVV10 single point with band energies (8 atoms, 48 k-points, bands at 46 k-points): 20 s on 4 vCPUs (Intel Xeon).", "Together these used 10 vCPU-minutes."]}}